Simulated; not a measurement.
{"formula": "Ta6VFe", "space_group": "I4/mmm", "property": "magnetic ground state among collinear orders", "method": {"name": "r²SCAN", "program": "dft", "known_error": "On metals of V to Ni other than oxides and halides in our tests, it told rightly whether a magnet has a net moment or is an antiferromagnet in 82 of 96, made strong magnets' net moments 14% too large on average, and gave moments to 13 of 22 that have no magnetic order. Its competing phases and elements may have used any of our builds. Put on one zero, their energies agreed within 0.13 meV per atom in nine of ten, but about one magnetic run in fifty ended in another state."}, "notes": ["The moments are spins alone, and a site's is that within a sphere whose radius is about 0.4 of its atom's shortest bond.", "A label such as Ta1 counts that element's sites, in the structure's order.", "The values with spin–orbit coupling rest on a further run, with no atom moved and the spins started along c. All the others leave it out.", "Moments that are too large can reverse the polarisation's sign, as they do in iron.", "r²SCAN puts the magnetic metals Cr, Fe and Co too low in energy beside many of their compounds, so one that has been made can seem unstable, most of all where that element is among its competing phases.", "In our tests r²SCAN made most magnetic metals' net moments too large, a few by over half. A weak moment can be several times too large, and even a large one may not be real."], "caution": "Some of these results are doubtful; see the notes after them.", "values": {"magnetic_order": "ferrimagnetic", "kind_of_order_is_decided_in_this_method": true, "net_moment_μB_per_formula_unit": 1.26, "magnetisation_T": 0.11, "site_moments_μB": {"Ta1": [0.02, -0.02], "V": 1.04, "Fe": [1.61, -1.37]}, "spin_polarisation_at_fermi_level_percent": -19, "with_spin_orbit": {"sizes_of_spin_moments_μB": {"V": 1.03, "Fe": {"from": 1.39, "to": 1.62}}, "net_spin_moment_μB_per_formula_unit": 1.21}, "without_it_on_the_same_k_points": {"sizes_of_spin_moments_μB": {"V": 1.02, "Fe": {"from": 1.38, "to": 1.61}}, "net_spin_moment_μB_per_formula_unit": 1.19}, "list_of_orders": [{"order": "the ground state's order (spins opposed in half of the Fe–V pairs at 3.19 Å, none of the V–V pairs at 4.51 Å and half of the Fe–V pairs at 6.54 Å)", "energy_meV_per_magnetic_atom": -3.9}, {"order": "parallel spins (1.8 μB on Fe)", "energy_meV_per_magnetic_atom": 0}, {"order": "spins opposed in none of the Fe–V pairs at 3.19 Å, none of the V–V pairs at 4.51 Å and all of the Fe–V pairs at 6.54 Å (1.8 μB on Fe)", "energy_meV_per_magnetic_atom": 4.5}, {"order": "Fe opposed to V (spins opposed in all of the Fe–V pairs at 3.19 Å, none of the V–V pairs at 4.51 Å and all of the Fe–V pairs at 6.54 Å)", "energy_meV_per_magnetic_atom": 14.5}]}, "structure": {"cell": {"a": 4.529, "c": 12.94}, "sites": [["Ta", "4e", 0, 0, 0.2473], ["Ta", "8g", 0, 0.5, 0.1173], ["V", "2a", 0, 0, 0], ["Fe", "2b", 0, 0, 0.5]], "relaxed_in": "r²SCAN", "starting_structure": "a calculated one from the Alexandria database"}, "ground_state": {"method": "r²SCAN", "program": "dft", "energy_above_hull_meV_per_atom": 74}, "notes_on_the_results": {"notes": ["By their coarse meshes of k-points, the list's energies can be several meV off.", "The polarisation is averaged over about 0.1 eV, and is negative since it favours the minority spin.", "Spins are opposed in half of the Fe–V pairs at 3.20 Å and in all of the Fe–Fe pairs at 4.53 Å.", "This is the lowest state found from 15 collinear starts. The list's distances and energies, per V or Fe atom, are from rougher runs with fewer k-points, on the structure relaxed from parallel spins. With the two compared states relaxed and with the full k-points, this state lies 7.6 meV per V or Fe atom below parallel spins. The list leaves out further states, from +7.2 up."]}}